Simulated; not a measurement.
{"formula": "Mn2AlB2", "space_group": "Cmmm", "property": "thermal expansion", "method": {"name": "the quasi-harmonic approximation to first order (Grüneisen's relation), by finite displacements in r²SCAN", "program": "The DFT code for the forces and stresses, with our own scripts for the phonons and their sums", "known_error": "In our test of r²SCAN on 24 metals, mostly elements, the mean coefficient near 300 K was typically 10% from the measured one, and nine in ten were within 27%, while along an axis r²SCAN and PBEsol differed by up to 7 × 10⁻⁶/K in seven metals, and by 17 in a layered one."}, "notes": ["The phonons are frozen waves at 8 special wavevectors, in supercells of up to 40 atoms, with the crystal pulled and pushed by up to 0.8%.", "The modes and the stiffness are kept as at 0 K, so above 300 K a real crystal's coefficient usually rises further than these do.", "The full quasi-harmonic approximation, which lets the crystal soften as it swells, is no surer than the first order. Here the full approximation takes each frequency as a straight line in the strain. In our test on seven cubic crystals, a fifth to a third of its rise over the first-order value came from that simplification.", "The middle third of the modes may mix unlike ones, so its mean frequency may be that of none of them.", "The listed modes are at the volume of 0 K, and their Grüneisen parameters are for pressure from all sides. A single mode's is less sure than a group's, above all at a low frequency.", "In a metal the axes are much less sure than their mean.", "Left out are defects, melting and other changes of phase, and any anharmonicity beyond the modes' shift with strain.", "The spins are held in their order of 0 K at every temperature, so the change of volume as that order is lost, as in Invar, is left out too, as is their heat capacity.", "Heat's excitation of an ion's low-lying d or f levels isn't calculated, so where such levels are unequally filled the axes can be far off.", "In our test of r²SCAN on magnetic metals, the mean coefficient was 1% too high for Fe, 18% too high for Co, 19% too low for Ni (against values from memory), and 2.4 times the measured one for Cr, which is near its Néel point.", "A mean coefficient is over the directions, and at one temperature unless a range is named. The bulk moduli are Reuss's bound. Those at 0 and 300 K are the static lattice's at those temperatures' volumes, so they have only the softening that comes from swelling. The modes are grouped by frequency, and their Grüneisen parameters are weighted by heat capacity. Those, the thermal pressures and any compliances are at the volume of 0 K with zero-point motion, and the mean coefficient is the thermal pressure over three times the modulus there.", "Wavevectors q are in the reciprocal axes of the conventional cell.", "The remaining notes are on the crystal's structure and ground state.", "r²SCAN can give a metal moments that are too large, or that the real one lacks, and can choose the wrong order."], "caution": "Some of these results are doubtful; see the notes after them.", "structure": {"cell": {"a": 2.965, "b": 11.079, "c": 2.921}, "sites": [["Mn", "4i", 0, 0.1442, 0], ["Al", "2c", 0.5, 0, 0.5], ["B", "4j", 0, 0.2924, 0.5]], "relaxed_in": "r²SCAN", "starting_structure": "a measured one from the Crystallography Open Database"}, "values": {"mean_linear_expansion_at_300_K_1e-6_per_K": 12.2, "expansion_by_axis_at_300_K_1e-6_per_K": {"a": 7.6, "b": 8.1, "c": 21}, "thermal_pressure_by_axis_at_300_K_MPa_per_K": {"a": 4.5, "b": 4.4, "c": 4.7}, "compliances_at_0_K_per_TPa": {"S11": 2.93, "S22": 3.77, "S33": 5.88, "S12": -0.83, "S13": -0.39, "S23": -1.05}, "mean_linear_expansion_by_temperature_1e-6_per_K": {"100 K": 4.7, "200 K": 9.9, "300 K": 12.2, "400 K": 13.4, "500 K": 14.0, "700 K": 14.5, "1000 K": null, "1300 K": null}, "mean_linear_expansion_from_300_to_1000_K_1e-6_per_K": null, "fully_quasi_harmonic_expansion_at_300_K_1e-6_per_K": 12.9, "electrons_part_of_expansion_1e-6_per_K": -0.1, "mean_gruneisen_parameter_at_300_K": 1.42, "mean_frequency_by_third_of_the_modes_cm-1": {"lowest": 204, "middle": 340, "highest": 625}, "gruneisen_parameter_by_third_of_the_modes": {"lowest": 1.7, "middle": 1.5, "highest": 0.9}, "part_of_mean_expansion_by_third_of_the_modes_1e-6_per_K": {"lowest": 6.0, "middle": 4.6, "highest": 1.8}, "thermal_pressure_at_300_K_MPa_per_K": 4.6, "zero_point_swelling_percent_of_volume": 1.11, "volume_at_300_K_Å3_per_atom": 9.76, "density_at_300_K_g_per_cm3": 5.39, "static_bulk_modulus_GPa": 129, "bulk_modulus_at_0_K_GPa": 124, "bulk_modulus_at_300_K_GPa": 122, "heat_capacity_at_constant_pressure_at_300_K_J_per_K_mol_atoms": 19.1, "specific_heat_at_300_K_J_per_g_K": 0.601, "electrons_part_of_heat_capacity_J_per_K_mol_atoms": 0.3, "calculated_wavevectors": [{"at": "q = (0, 1/2, 1/8)", "percent_of_zone": 12.5, "modes_as_cm-1_and_gruneisen_parameter": [[81, 2.6], [110, 1.3], [142, 1.4], [205, 1.64], [219, 1.49], [250, 1.53], [284, 1.28], [288, 1.4], [359, 1.36], [466, 1.45], [504, 1.51], [510, 0.87], [539, 1.19], [666, 0.66], [856, 0.46]]}, {"at": "q = (1/4, 1/4, 1/8)", "percent_of_zone": 12.5, "modes_as_cm-1_and_gruneisen_parameter": [[144, 1.4], [153, 1.5], [216, 1.06], [220, 1.63], [230, 1.54], [246, 1.69], [274, 1.24], [317, 1.34], [356, 1.22], [502, 1.47], [515, 1.12], [523, 0.86], [538, 1.14], [684, 0.94], [840, 0.51]]}, {"at": "q = (1/4, 3/4, 1/8)", "percent_of_zone": 12.5, "modes_as_cm-1_and_gruneisen_parameter": [[127, 1.3], [172, 1.65], [202, 1.58], [209, 1.61], [250, 1.59], [261, 1.39], [278, 1.3], [307, 1.34], [358, 1.23], [490, 1.4], [519, 1.11], [525, 0.84], [539, 1.17], [681, 0.97], [838, 0.56]]}, {"at": "q = (1/2, 0, 1/8)", "percent_of_zone": 12.5, "modes_as_cm-1_and_gruneisen_parameter": [[179, 1.28], [213, 1.9], [228, 1.57], [238, 1.46], [243, 1.62], [253, 1.41], [267, 1.25], [329, 1.4], [356, 1.08], [511, 0.95], [518, 1.16], [534, 0.97], [535, 0.93], [784, 0.81], [786, 0.81]]}, {"at": "q = (0, 1/2, 3/8)", "percent_of_zone": 12.5, "modes_as_cm-1_and_gruneisen_parameter": [[152, 3.2], [203, 1.75], [224, 1.2], [251, 1.51], [256, 2.53], [265, 2.32], [273, 1.27], [317, 1.91], [352, 1.38], [457, 1.41], [499, 1.4], [536, 1.04], [551, 0.56], [659, 0.7], [849, 0.56]]}, {"at": "q = (1/4, 1/4, 3/8)", "percent_of_zone": 12.5, "modes_as_cm-1_and_gruneisen_parameter": [[180, 2.41], [201, 1.61], [233, 1.47], [241, 1.78], [256, 2.18], [266, 1.91], [295, 1.45], [315, 1.82], [343, 1.2], [499, 1.21], [507, 0.87], [542, 1.25], [558, 0.7], [684, 0.93], [843, 0.56]]}, {"at": "q = (1/4, 3/4, 3/8)", "percent_of_zone": 12.5, "modes_as_cm-1_and_gruneisen_parameter": [[166, 2.9], [193, 2.01], [221, 1.68], [241, 1.65], [254, 2.17], [275, 1.76], [294, 1.46], [314, 1.71], [359, 1.19], [489, 1.3], [511, 0.78], [535, 1.15], [556, 0.72], [684, 0.99], [843, 0.57]]}, {"at": "q = (1/2, 0, 3/8)", "percent_of_zone": 12.5, "modes_as_cm-1_and_gruneisen_parameter": [[196, 1.66], [221, 1.53], [222, 1.48], [244, 2.22], [255, 2.16], [264, 1.49], [304, 1.62], [314, 1.49], [350, 1.07], [502, 0.92], [510, 1.12], [540, 0.96], [545, 0.88], [790, 0.68], [790, 0.7]]}]}, "measured": ["Measured: volume 9.35 Å³/atom (diffraction)."], "ground_state": {"method": "r²SCAN", "program": "dft", "energy_above_hull_meV_per_atom": 0, "magnetic_order": "antiferromagnetic"}, "notes_on_the_results": {"notes": ["As a check, a set that samples the zone more coarsely (8 special wavevectors, in supercells of up to 30 atoms) gives a mean coefficient of 12.1 × 10⁻⁶/K and a mean Grüneisen parameter of 1.41, both at 300 K. Along an axis the two sets' coefficients differ by up to 0.2 × 10⁻⁶/K. Both sets were chosen by the learned potential PET-OMat, which gives 2.7 × 10⁻⁶/K for the mean coefficient at 300 K, on a structure that the potential relaxed and DFT didn't.", "By 1000 K its length along an axis has changed by over 1.7%, beyond which this first-order theory isn't trusted. At face value, and if the crystal stays solid, its mean coefficients in 10⁻⁶/K are 14.8 at 1000 K, 14.9 at 1300 K and an average of 14.2 from 300 to 1000 K, none of which is counted as a result.", "In the coarser set of wavevectors, the Grüneisen parameters of the groups of modes differ by up to 0.02, and their mean frequencies by up to 1%.", "No mode at these wavevectors has a negative Grüneisen parameter.", "In DFT the crystal has no imaginary mode at the wavevectors that were calculated for these numbers, near the volume that zero-point motion gives it. The electrons are smeared by 0.25 eV, which can hide an instability that comes from states near the Fermi level. The crystal is stable throughout the zone in the learned potential PET-OMat, on a structure that the potential relaxed and DFT didn't.", "A separate calculation of its harmonic spectrum, by frozen waves, found no imaginary mode at its own wavevectors."]}, "run_times": {"this_property": ["The learned potential PET-OMat, relaxation, and quasi-harmonic phonons in supercells (5-atom unit cell): 88 s on 4 vCPUs (AMD EPYC).", "r²SCAN single point, 512 runs (spin-polarised): from 9 s (10 atoms, 1,120 k-points) to 85 s (40 atoms, 80 k-points) on 16 vCPUs (AMD EPYC), summing to 7.8 h.", "Together these used 124 vCPU-hours."]}}